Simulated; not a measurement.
{"formula": "CoV2O6", "space_group": "P2_1/c", "property": "electric field gradients and quadrupole couplings", "method": {"name": "r²SCAN+U (U = 2.3 eV on Co and 1 eV on V)", "program": "dft", "known_error": "In our tests on 74 crystals, none a known magnet or with a U, 83 quadrupole couplings lay typically 10% from the measured ones, but small ones can be far off, and in four salts with nearly degenerate d orbitals Fe's Mössbauer splittings were mostly 1.6 to 3 times too large."}, "notes": ["The gradients are for atoms at rest. Vzz is the tensor's principal value of largest size. A coupling is the size of eQVzz/h, for the isotope's tabulated quadrupole moment Q (Stone, IAEA, INDC(NDS)-0833, 2021). A site's number counts its element's sites in the structure's order.", "The gradients are those of the magnetic state, whose order, uneven filling of the orbitals or slight distortion can give a site a gradient or an asymmetry that the structure's symmetry forbids. Where it makes a site's atoms differ, the largest is given. An NQR line leaves out the hyperfine field of that order, which would split it.", "The remaining notes are on the crystal's structure and ground state.", "In our tests on oxides, the gap in r²SCAN with a U missed measured ones by 0.5 eV on average, and was about as often too wide as too narrow.", "r²SCAN+U can choose the wrong magnetic order, or give one to a crystal that really has none."], "caution": "Some of these results are doubtful; see the notes after them.", "structure": {"cell": {"a": 4.639, "b": 4.624, "c": 9.756, "beta": 117.61}, "sites": [["Co", "2a", 0, 0, 0], ["V", "4e", 0.3319, 0.0746, 0.3307], ["O", "4e", 0.0093, 0.7135, 0.3172], ["O", "4e", 0.3203, 0.1959, 0.496], ["O", "4e", 0.3776, 0.7037, 0.6784]], "relaxed_in": "r²SCAN+U (U = 2.3 eV on Co and 1 eV on V)", "starting_structure": "a guess, made by putting other elements into another crystal's structure, and relaxing or resizing it with learned potentials"}, "values": {"sites": {"Co": {"Vzz_1e21_V_per_m2": -9.83, "asymmetry": 0.38, "isotope": "59Co", "quadrupole_coupling_size_MHz": 99.8, "highest_NQR_line_MHz": 21.1}, "V": {"Vzz_1e21_V_per_m2": 3.97, "asymmetry": 0.58, "Vzz_axis": "at 74° to its shortest bond (to O)", "isotope": "51V", "quadrupole_coupling_size_MHz": 5.0, "highest_NQR_line_MHz": 1.03}, "O1": {"Vzz_1e21_V_per_m2": -3.55, "asymmetry": 0.83, "isotope": "17O", "quadrupole_coupling_size_MHz": 2.19, "highest_NQR_line_MHz": 0.597}, "O2": {"Vzz_1e21_V_per_m2": -2.98, "asymmetry": 0.93, "isotope": "17O", "quadrupole_coupling_size_MHz": 1.84, "highest_NQR_line_MHz": 0.493}, "O3": {"Vzz_1e21_V_per_m2": 3.56, "asymmetry": 0.78, "isotope": "17O", "quadrupole_coupling_size_MHz": 2.21, "highest_NQR_line_MHz": 0.605}}}, "ground_state": {"method": "r²SCAN+U", "program": "dft", "energy_above_hull_meV_per_atom": 32, "magnetic_order": "antiferromagnetic"}, "notes_on_the_results": {"notes": ["By Löwdin's projections, V's d orbitals hold 3.16 electrons, and dxy + dx²−y² − (dxz + dyz)/2 − dz² is +0.08, with z along the axis of Vzz. These counts move charge from anions to cations, so they compare only between sites with like neighbours, and to about 0.03 electron. A positive imbalance makes Vzz more positive, but uneven p orbitals, which aren't counted, often outweigh it.", "Where the asymmetry is near 1, Vzz's sign and axis say little.", "The remaining notes are on the crystal's structure and ground state.", "The crystal lies 32 meV per atom above another structure of this formula, one from the Materials Project in space group C2/m.", "Another structure of this formula, a measured one (COD 2002873) in space group P-1, lies 29 meV per atom below the crystal.", "The electrons with a U may settle in several states, and this is the lowest that a search found in this cell."]}, "run_times": {"this_property": ["r²SCAN+U single point with electric field gradients (36 atoms, 112 k-points, spin-polarised): 36 s on 16 vCPUs (AMD EPYC).", "r²SCAN+U single point (36 atoms, 112 k-points, spin-polarised): 41 s on 16 vCPUs (AMD EPYC).", "Together these used 21 vCPU-minutes."]}}